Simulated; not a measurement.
{"formula": "Zr9Zn4O3", "space_group": "P6_3/mmc", "property": "electric field gradients and quadrupole couplings", "method": {"name": "r²SCAN", "program": "dft", "known_error": "In our tests on 74 crystals, none a known magnet or with a U, 83 quadrupole couplings lay typically 10% from the measured ones, but small ones can be far off, and in four salts with nearly degenerate d orbitals Fe's Mössbauer splittings were mostly 1.6 to 3 times too large."}, "notes": ["The gradients are for atoms at rest. Vzz is the tensor's principal value of largest size. A coupling is the size of eQVzz/h, for the isotope's tabulated quadrupole moment Q (Stone, IAEA, INDC(NDS)-0833, 2021). A site's number counts its element's sites in the structure's order.", "The gradients are those of the magnetic state, whose order, uneven filling of the orbitals or slight distortion can give a site a gradient or an asymmetry that the structure's symmetry forbids. Where it makes a site's atoms differ, the largest is given. An NQR line leaves out the hyperfine field of that order, which would split it."], "caution": "Some of these results are doubtful; see the notes after them.", "structure": {"cell": {"a": 8.521, "c": 8.42}, "sites": [["Zr", "6h", 0.4508, 0.9016, 0.25], ["Zr", "12k", 0.2085, 0.417, 0.5695], ["Zn", "2a", 0, 0, 0], ["Zn", "6h", 0.1075, 0.215, 0.25], ["O", "6g", 0.5, 0, 0]], "relaxed_in": "r²SCAN", "starting_structure": "a guess, made by putting other elements into another crystal's structure, and relaxing or resizing it with learned potentials"}, "values": {"sites": {"Zr1": {"Vzz_1e21_V_per_m2": 3.89, "asymmetry": 0.21, "isotope": "91Zr", "quadrupole_coupling_size_MHz": 16.6, "highest_NQR_line_MHz": 4.93}, "Zr2": {"Vzz_1e21_V_per_m2": 2.58, "asymmetry": 0.22, "isotope": "91Zr", "quadrupole_coupling_size_MHz": 11.0, "highest_NQR_line_MHz": 3.26}, "Zn1": {"Vzz_1e21_V_per_m2": 0.8, "asymmetry": 0.0, "Vzz_axis": "along c", "isotope": "67Zn", "quadrupole_coupling_size_MHz": 2.37, "highest_NQR_line_MHz": 0.712}, "Zn2": {"Vzz_1e21_V_per_m2": -1.34, "asymmetry": 0.49, "Vzz_axis": "at right angles to c", "isotope": "67Zn", "quadrupole_coupling_size_MHz": 3.96, "highest_NQR_line_MHz": 1.14}, "O": {"Vzz_1e21_V_per_m2": -1.23, "asymmetry": 0.31, "isotope": "17O", "quadrupole_coupling_size_MHz": 0.761, "highest_NQR_line_MHz": 0.224}}}, "ground_state": {"method": "r²SCAN", "program": "dft", "energy_above_hull_meV_per_atom": 11, "magnetic_order": "ferromagnetic", "kind_of_order_is_decided_in_this_method": false}, "notes_on_the_results": {"notes": ["At Zn1, a coarser mesh of k-points changes the gradient by 8%.", "At Zr1, Zr2 and O, a coarser mesh of k-points may change the gradient by up to a quarter, or by 0.04 × 10²¹ V/m² where it is small.", "The remaining notes are on the crystal's structure and ground state.", "The magnetic order is undecided, since the lowest states are too close to rank with confidence. DFT often gives a metal weak moments that the real one lacks, so this one's may not be real."]}, "run_times": {"this_property": ["r²SCAN single point with electric field gradients, 2 runs (32 atoms, spin-polarised): 77 s (5×5×5 k-mesh) and 82 s (6×6×6 k-mesh) on 16 vCPUs (Intel Xeon)."]}}